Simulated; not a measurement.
{"formula": "Li4V2(HPO4)3(PO4)", "space_group": "P1", "property": "plasma frequency and Fermi velocity", "method": {"name": "r²SCAN+U (U = 1 eV on V)", "program": "The DFT code and BoltzTraP2 26.3.1", "known_error": "In our tests on 28 metals, its plasma frequencies missed the measured ones by 13% in the median and were mostly too high, most of all in the magnets Fe and FeSn, at 1.7 and 2.6 times the measured."}, "notes": ["BoltzTraP2 interpolated the bands from 1010 irreducible k-points. The sums over the Fermi surface are at 300 K, without spin–orbit coupling. The plasma frequency is Drude's, unscreened. All electrons are taken to have one mean free path λ, which isn't calculated. Correlations that make electrons heavier are left out.", "These figures depend on the U, and this method can leave a real Mott insulator metallic.", "These are the figures of the magnetic order that is given, and can change much with that order.", "The remaining notes are on the crystal's structure and ground state.", "r²SCAN+U can choose the wrong magnetic order, or give one to a crystal that really has none."], "caution": "Some of these results are doubtful; see the notes after them.", "structure": {"cell": {"a": 4.878, "b": 7.56, "c": 8.187, "alpha": 90.83, "beta": 91.06, "gamma": 103.16}, "sites": [["Li", "1a", 0, 0, 0], ["Li", "1a", 0.215, 0.3095, 0.7447], ["Li", "1a", 0.498, 0.4662, 0.2203], ["Li", "1a", 0.7403, 0.8342, 0.5241], ["V", "1a", 0.1117, 0.1522, 0.371], ["V", "1a", 0.6183, 0.6503, 0.8734], ["H", "1a", 0.0677, 0.6398, 0.4587], ["H", "1a", 0.1607, 0.6488, 0.227], ["H", "1a", 0.578, 0.1359, 0.8584], ["P", "1a", 0.2446, 0.9122, 0.7194], ["P", "1a", 0.49, 0.8957, 0.2055], ["P", "1a", 0.7332, 0.4092, 0.5364], ["P", "1a", 0.989, 0.3856, 0.021], ["O", "1a", 0.0984, 0.3448, 0.1901], ["O", "1a", 0.1334, 0.9612, 0.5554], ["O", "1a", 0.2354, 0.4931, 0.922], ["O", "1a", 0.2605, 1.0003, 0.1858], ["O", "1a", 0.3429, 0.6984, 0.2797], ["O", "1a", 0.3728, 0.0974, 0.8135], ["O", "1a", 0.468, 0.8008, 0.6971], ["O", "1a", 0.5093, 0.3224, 0.4111], ["O", "1a", 0.6097, 0.4503, 0.6974], ["O", "1a", 0.6146, 0.8541, 0.0448], ["O", "1a", 0.7123, 0.9742, 0.3342], ["O", "1a", 0.7744, 0.5064, 0.0477], ["O", "1a", 0.8635, 0.6064, 0.4593], ["O", "1a", 0.8653, 0.2093, 0.9255], ["O", "1a", 0.9701, 0.3102, 0.5539], ["O", "1a", 1.0048, 0.8149, 0.8254]], "relaxed_in": "r²SCAN+U (U = 1 eV on V)", "starting_structure": "a calculated one from the Materials Project"}, "values": {"plasma_frequency_eV": 0.27, "rms_fermi_velocity_1e5_m_per_s": 0.29, "resistivity_times_mean_free_path_1e-16_ohm_m2": 218, "lowest_plasma_frequency_eV": 0.17, "highest_plasma_frequency_eV": 0.37, "resistivity_times_mean_free_path_along_best_axis_1e-16_ohm_m2": 132, "resistivity_times_mean_free_path_along_worst_axis_1e-16_ohm_m2": 416, "spin_polarisation_of_current_percent": 100}, "ground_state": {"method": "r²SCAN+U", "program": "dft", "energy_above_hull_meV_per_atom": 23, "magnetic_order": "ferromagnetic", "kind_of_order_is_decided_in_this_method": false}, "notes_on_the_results": {"notes": ["The plasma frequency is 0.37 eV at 9° from [11−1], 0.24 at 9° from [111] and 0.17 at 17° from a, with a root mean square of 0.27.", "The resistivity times λ is 132 × 10⁻¹⁶ Ω m² at 5° from [11−1], 267 at 5° from [111] and 416 at 19° from a, with a harmonic mean of 218.", "The mean plasma frequency is 0.27 eV for the majority spin and 0.00 eV for the minority spin, which add in squares. In these sums the two spins have 0.35 and 0.00 states per eV and atom. With one relaxation time, the current's spin polarisation is 100%, in favour of the majority spin.", "A plasma frequency under 0.2 eV may be mostly the k-mesh's noise.", "The remaining notes are on the crystal's structure and ground state.", "The magnetic order is undecided, since the lowest states are too close to rank with confidence.", "The ground state's Fermi level lies about 0.1 eV above a gap of about 0.4 eV, with 1 electron between them for every 29 atoms, and about 0.1 eV below a gap of about 2.4 eV, with 1 hole between them for every 29 atoms. A functional without exact exchange, or a high symmetry, can spread out a carrier that the real crystal traps.", "The crystal comes out as a metal with its U, which suits insulators: a U favours moments, and an order of charges or orbitals that would open a gap can be missed."]}, "run_times": {"this_property": ["r²SCAN+U single point with band energies, 5 runs (29 atoms, 320 k-points, spin-polarised): from 2.4 min (bands at 320 k-points) to 6.5 min (bands at 1,010 k-points) on 16 vCPUs, summing to 21 min.", "BoltzTraP2, band interpolation and Boltzmann transport, 3 runs (29 atoms, 2 bands): from 2 s (133 irreducible k-points) to 6 s (1,010 irreducible k-points) on 4 vCPUs (AMD EPYC), summing to 10 s.", "Together these used 5.6 vCPU-hours."]}}